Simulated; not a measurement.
{"formula": "CsNaMg2As2", "space_group": "P4mm", "property": "orbital make-up of the electronic states", "method": {"name": "r²SCAN+rVV10, with Löwdin's projections of the states", "program": "our DFT code", "known_error": "In our tests on 61 crystals, our DFT code and VASP agreed within 0.05 eV on a centre and 1 point on a share nine times in ten, but another choice of orbitals often changes a share by 10 to 60% of itself, and typically moves a centre by 0.1 eV, or by 0.3 for an early metal's d and 0.7 for a metal's p."}, "notes": ["Our DFT code projects the states on free atoms' orbitals, made orthogonal by Löwdin's method, and our own script averages over energy, so counts and shares are approximate.", "A shell's centre is the mean energy of the middle 80% of its filled states, over all its element's atoms, and its marks are the means around their 10% and 90% points. Its count includes its share of the bonds, so a formally empty shell has one too.", "Energies are from the valence-band top, and states are counted down to −17 eV. A shell may have gaps between its marks, so its centre is a mean and needn't be a level. Weight in a distant band can pull a mark far out, and the centre too.", "The shares of the highest filled and the lowest empty state are means over any states that are degenerate with them. Those within 0.3 eV can differ, since a flatter band nearby can outweigh that state.", "The empty d shell of Cs isn't projected on, so the other atoms' shares take in part of that weight.", "These states are calculated without spin–orbit coupling, which would split Cs 5p.", "The remaining notes are on the crystal's structure and ground state.", "The gap in r²SCAN+rVV10 is typically 20 to 30% too narrow, by our tests."], "caution": "Some of these results are doubtful; see the notes after them.", "values": {"filled_shells": {"Cs 5p": {"electrons_per_atom": 6.0, "centre_eV": -8.99, "lower_mark_eV": -9.6, "upper_mark_eV": -8.7}, "As 4s": {"electrons_per_atom": 1.8, "centre_eV": -9.61, "lower_mark_eV": -10.3, "upper_mark_eV": -7.0}, "As 4p": {"electrons_per_atom": 4.9, "centre_eV": -1.41, "lower_mark_eV": -3.1, "upper_mark_eV": -0.3}}, "shares_within_0.3_eV_of_the_valence_band_top_percent": {"As 4p": 94, "the rest": 5}, "shares_within_0.3_eV_of_the_conduction_band_bottom_percent": {"As 4s": 21, "As 4p": 10, "the rest": 69}, "shares_of_the_highest_filled_state_percent": {"As 4p": 97, "the rest": 3}, "shares_of_the_lowest_empty_state_percent": {"As 4s": 25, "As 4p": 2, "the rest": 73}}, "structure": {"cell": {"a": 4.464, "c": 8.596}, "sites": [["Cs", "1a", 0, 0, 0], ["Na", "1b", 0.5, 0.5, 0.3458], ["Mg", "2c", 0.5, 0, 0.6191], ["As", "1a", 0, 0, 0.4342], ["As", "1b", 0.5, 0.5, 0.7856]], "relaxed_in": "r²SCAN+rVV10", "starting_structure": "a calculated one from the Open Quantum Materials Database"}, "ground_state": {"method": "r²SCAN+rVV10", "program": "our DFT code", "energy_above_hull_meV_per_atom": 42, "magnetic_order": "none"}, "notes_on_the_results": {"notes": ["The highest energy at which Cs 5p holds most of the states is −8.58 eV, and the next band begins 5.15 eV above that.", "The rest of the states lies in shells that aren't named, such as most elements' outer s, or in no orbital, as between the atoms. At the conduction-band bottom it is so large that the named shells are a poor description. Most metals' empty p shells aren't projected on, so their neighbours' counts and shares take in part of that weight."]}, "run_times": {"this_property": ["Our DFT code, r²SCAN+rVV10 single point with density of states (6 atoms, 108 k-points, 1,183-point k-mesh for the density of states): 8 s on 16 vCPUs (Intel Xeon)."]}}